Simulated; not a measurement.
{"material": "amorphous Al₆₁Zr₃₉ oxide", "family": "amorphous high-κ oxides", "design": {"base": "Al", "second": "Zr", "second_percent": 39, "third": null, "third_percent": 0, "fourth": null, "fourth_percent": 0, "nitrogen": 0}, "nominal_atomic_percent": {"Al": 22.63, "O": 62.89, "Zr": 14.47}, "method": "The learned potential PET-MAD-S 1.6 cooled 6 melts of about 97 atoms (starting temperature 3300 to 3900 K) at 72 to 86 K/ps, with its pressure corrected to DFT's, to 45% of their starting temperature, and then to 300 K in a few ps. r²SCAN+rVV10 then relaxed each glass's atoms and volume at 0 K. Springs kept the hot anions from pairing. So fast a quench leaves more disorder than a real glass has, and the composition may really crystallise or unmix. VASP then calculated the cells in r²SCAN+rVV10 at one k-point, without spin. A cell counts as relaxed if no force is over 0.15 eV/Å. A learned potential proposes how the ions follow a strain or a field, and directions in which it slides are pinned. That can leave one cell's modulus a fifth too high. The moduli are Voigt's averages, an upper bound. Neighbours are counted within 1.32 times the cation's usual distance to its three nearest anions, and their means are over the cations. The mean bond length averages each kind of bond's median. The formation energy is from the elements' crystals and molecules, whose runs had their own cutoff and k-meshes, with no correction. The electrons' responses are plain r²SCAN's. The spectrum is of independent electrons on a finer mesh, with the empty bands raised by HSE06's shift. Tauc's line is fitted where α is 30,000 to 200,000 per cm, and no gap is given where it ends well below the cells' lowest transitions. The index is at 633 nm, from ε∞ in a finite field, with that spectrum's dispersion.", "check_against_measurements": {"summary": "Against measurements on dense films and bulk glasses of oxides and oxynitrides, this method's mean error, and its root-mean-square error in a change, were: density 1% low and 5% (45 cases); Young's modulus 18% low and 21% (29 cases); index 1% high and 3% (34 cases); dielectric constant κ 3% low and 37% (76 cases); Tauc gap 13% low and 23% (31 cases, and 1 with no value). Over amorphous materials of all sorts, they were 1% high and 2% for 50 bond lengths, and 1% high and 13% for 53 coordination numbers. No formation energy or thermal conductivity was compared.", "properties": {"density": {"bar": "met", "least_change_taken_as_resolved": "12%"}, "Young's modulus": {"bar": "missed, with an error in a change of 21% (23% among films), against a bar of 11% and 64% for predicting no change", "least_change_taken_as_resolved": "26%"}, "refractive index": {"bar": "missed, with an error in a change of 4.1% among films, against a bar of 3.5% and 19% for predicting no change", "least_change_taken_as_resolved": "7%"}, "dielectric constant κ": {"bar": "missed, with an error in a change of 37% (45% among films), against a bar of 15% and 90% for predicting no change", "least_change_taken_as_resolved": "57%"}, "Tauc gap": {"bar": "missed, with an error in a change of 23%, against a bar of 9% and 39% for predicting no change", "least_change_taken_as_resolved": "26%"}, "mean bond length": {"bar": "missed, with an error in a change of 2.7% among films, against a bar of 2% and 22% for predicting no change", "least_change_taken_as_resolved": "4%"}, "mean coordination number": {"bar": "missed, with an error in a change of 13% (15% among films), against a bar of 10% and 69% for predicting no change", "least_change_taken_as_resolved": "17%"}}}, "known_limit": "In the comparison with measurements, five of nine films with much La or Zr had a calculated κ of 1.6 to 1.8 times the measured one, though two of LaLuO₃ had a third too little. So a rise in κ that comes from adding either may not be real.", "density_g_per_cm3": {"mean": 4.255, "standard_error": 0.021, "cells": 6}, "youngs_modulus_gpa": {"mean": 144.168, "standard_error": 5.965, "cells": 6}, "refractive_index": {"mean": 1.913, "standard_error": 0.006, "cells": 4}, "static_dielectric_constant": {"mean": 14.487, "standard_error": 0.751, "cells": 4}, "tauc_gap_ev": {"mean": 5.426, "standard_error": 0.019, "cells": 4}, "mean_coordination": {"mean": 5.347, "standard_error": 0.054, "cells": 6}, "mean_bond_length_angstrom": {"mean": 1.962, "standard_error": 0.003, "cells": 6}, "formation_energy_ev_per_atom": {"mean": -3.407, "standard_error": 0.004, "cells": 6}, "reuss_lower_bound_on_youngs_modulus_gpa": 132.933, "neighbours": {"Al": {"O": {"number": 4.598, "median_distance_angstrom": 1.802}}, "O": {"Al": {"number": 1.658, "median_distance_angstrom": 1.802}, "Zr": {"number": 1.497, "median_distance_angstrom": 2.138}}, "Zr": {"O": {"number": 6.524, "median_distance_angstrom": 2.138}}}, "spectrum": {"note": "Near and below the gap it includes the defect states that so fast a quench leaves.", "photon_energy_ev": [4.4, 4.9, 5.4, 5.9, 6.4, 6.9, 7.4, 7.9, 8.4], "epsilon_2": [0.0, 0.0, 0.019, 0.262, 0.835, 1.89, 2.803, 3.273, 3.583]}, "notes_on_the_results": {"remarks": ["HSE06's highest filled and lowest empty levels at Γ, which may be a defect's, lie 5.27, 5.38, 5.23, 5.20 eV apart in the cells. It puts the six levels on each side of the gap 1.20 eV further apart, on average, than r²SCAN does.", "Tauc's line is fitted to the cells' mean r²SCAN spectrum of independent electrons, raised by that much, where α is 30,000 to 200,000 cm⁻¹. α first reaches 10,000 cm⁻¹ at 5.65 eV and 100,000 cm⁻¹ at 6.35 eV.", "The cells' own indices are 1.898, 1.925, 1.911, 1.916, and those cells' mean density is 4.256 g/cm³."]}, "run_times": ["melt and quench on the learned potential PET-MAD-S 1.6 (with VASP's single points, to correct its pressure), 6 runs (97 atoms): 4,311 to 9,813 s each on 4 vCPUs (AMD EPYC).", "r²SCAN+rVV10 relaxation in VASP, 6 runs (97 atoms): 340 to 536 s each on 16 vCPUs (AMD EPYC).", "r²SCAN response to a field in VASP, 4 runs (97 atoms): 771 to 1,026 s each on 16 vCPUs (AMD EPYC, Intel Xeon).", "r²SCAN+rVV10 force constants in VASP, 4 runs (97 atoms): 388 to 682 s each on 16 vCPUs (AMD EPYC).", "r²SCAN+rVV10 elastic constants in VASP, 6 runs (97 atoms): 568 to 917 s each on 16 vCPUs (AMD EPYC, Intel Xeon).", "HSE06 levels in VASP, 4 runs (97 atoms): 134 to 235 s each on 16 vCPUs (AMD EPYC, Intel Xeon).", "r²SCAN optical spectrum in VASP, 4 runs (97 atoms): 372 to 843 s each on 16 vCPUs (AMD EPYC, Intel Xeon)."]}